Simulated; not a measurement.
{"formula": "Na2BaNpBr8", "space_group": "P2/m", "property": "refractive index and optical absorption", "method": {"name": "r²SCAN+rVV10 by independent particles, moved to HSE06's gap, without excitons, local fields, phonons or spin–orbit coupling", "program": "dft", "known_error": "We have no test on magnets, and in our tests on 54 other crystals with direct gaps over 1.2 eV, it missed the refractive index measured below the gap by 3% on average."}, "notes": ["In a magnet one shift for all transitions is crude, and those within an ion's own shell, which colour many such crystals, are missing. With Np, spin–orbit coupling could lower the edge by anything from almost nothing to about 1.2 eV, and no value from this spectrum is corrected for that. If p, d or f levels of Np form a band edge, spin–orbit coupling mixes them, which can brighten a weak or forbidden transition, though not one that parity forbids, and can shrink the spread between polarisations. r²SCAN+rVV10 misplaces the f levels of Np, so the transitions from or to them are unreliable.", "Spin–orbit coupling, which is left out, splits a partly filled f shell, and may change the gap and this spectrum markedly.", "The onsets share the error of HSE06's gap. We have no test on such magnets, and in our tests on four magnetic dioxides of actinides HSE06 missed the measured gap by 0.3 eV on average.", "The remaining notes are on the crystal's structure and ground state.", "A partly filled 5f shell has several states in r²SCAN, and a calculation can end in one that is up to 0.1 eV per atom above the lowest, with another gap and another ranking of the magnetic orders.", "The ground state's moments on neptunium are the spins alone, without the orbital moments that spin–orbit coupling brings. The real moments on neptunium, and their order, may be quite different, or they may vanish.", "r²SCAN puts the filled 5f levels of neptunium too high and the empty ones too low, so the real gap may be much wider than r²SCAN's, as it was by 1.5 to 2 eV in our tests of three dioxides.", "r²SCAN+rVV10 can choose the wrong magnetic order, or give one to a crystal that really has none."], "caution": "Some of these results are doubtful; see the notes after them.", "structure": {"cell": {"a": 6.696, "b": 9.182, "c": 6.821, "beta": 90.82}, "sites": [["Na", "2i", 0, 0.2411, 0], ["Ba", "1g", 0.5, 0, 0.5], ["Np", "1h", 0.5, 0.5, 0.5], ["Br", "2m", 0.237, 0, 0.1279], ["Br", "2n", 0.2569, 0.5, 0.1701], ["Br", "4o", 0.2565, 0.2854, 0.6539]], "relaxed_in": "r²SCAN+rVV10", "starting_structure": "a calculated one from the Alexandria database"}, "values": {"refractive_index_at_long_wavelengths": 1.81, "electronic_permittivity": 3.27, "refractive_index_at_589_nm": 1.89, "refractive_index_at_589_nm_by_polarisation": {"along b": 1.88, "at 38° from c": 1.88, "at 39° from a": 1.91}, "birefringence_at_long_wavelengths": 0.044, "birefringence_at_589_nm": 0.03, "abbe_number": null, "onset_of_direct_absorption_at_1_per_μm_eV": 2.33, "onset_above_band_gap_eV": 0.26, "onset_of_direct_absorption_at_10_per_μm_eV": 4.97, "direct_absorption_at_589_nm_per_μm": 0.15, "efficiency_of_an_ideal_solar_cell_0.5_μm_thick_by_direct_absorption_percent": 11.2}, "ground_state": {"method": "r²SCAN+rVV10", "program": "dft", "energy_above_hull_meV_per_atom": 70, "magnetic_order": "antiferromagnetic", "kind_of_order_is_decided_in_this_method": false}, "notes_on_the_results": {"notes": ["Every transition is moved up by 0.99 eV, which makes the least direct gap 2.09 eV, as in HSE06. The band gap in HSE06 is 2.06 eV, and without phonons nothing is absorbed between the two.", "The transition across r²SCAN+rVV10's least direct gap is forbidden or nearly so: its Kane energy 2|p|²/m is under 0.01 eV. No transition at that point up to 3.0 eV higher has a mean Kane energy of 1 eV.", "Some polarisation reaches 1 per μm at 2.28 eV, but from 2.44 to 2.63 eV none does, and only at 2.97 eV do they all. The first polarisation lies at 28° from a and the last at 34° from a, 62° apart. In between, the strongest absorption falls back to 0.40 per μm, at 2.54 eV.", "Up to 9 eV, the mean ε₂, smoothed by 0.1 eV, has peaks of 0.74 at 3.3 eV, 3.0 at 5.7 eV and 3.5 at 7.3 eV.", "Light of 589 nm lies above the direct gap, so the index there is the real part of a complex one, which we haven't tested and which can change fast with the wavelength. The mean index rises by 0.0460 from 656 to 486 nm, for an Abbe number of 19.4, which doesn't count, since the crystal absorbs at or near those wavelengths.", "Sunlight (AM1.5G) offers 13.2 mA/cm² above the band gap of 2.06 eV, of which a film 500 nm thick on a mirror, with no reflection at its front, absorbs 7.0. With only the radiative loss of a perfect absorber with that gap, a film's efficiency would be 11.2%.", "A weaker band lies below the main absorption, and the onset at 1 per μm may be either's.", "The remaining notes are on the crystal's structure and ground state.", "The magnetic order is undecided, since the lowest states are too close to rank with confidence.", "The gap depends on the order: in r²SCAN+rVV10 and on the same k-points, another state, with a net moment of 3.0 μB per formula unit, has a gap that is 0.07 eV narrower."]}, "run_times": {"this_property": ["HSE06 single point with band energies, 2 runs (24 atoms, 12 k-points, bands at 4 k-points, spin-polarised): 7.6 to 13 min each on 32 vCPUs (Intel Xeon).", "PBEsol+U single point, 2 runs (24 atoms, 5 k-points, spin-polarised): 30 to 58 s each on 4 vCPUs (Intel Xeon).", "PBEsol+U single point (24 atoms, 5 k-points, spin-polarised): 67 s on 16 vCPUs (Intel Xeon).", "PBEsol+U search for the lowest filling of the orbitals (24 atoms, 5 k-points, spin-polarised, light settings): 6.5 min on 4 vCPUs (Intel Xeon).", "r²SCAN+rVV10 single point with independent-particle optics, 2 runs (24 atoms, 48 k-points, spin-polarised): 9.7 min (1 k-point for the optics, 74 empty bands) and 2.1 h (177 empty bands, k·p interpolation between the k-points) on 16 vCPUs (Intel Xeon).", "Together these used 48 vCPU-hours."]}}